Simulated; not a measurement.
{"formula": "Cd3(BO3)2", "space_group": "P-1", "property": "elastic stiffness", "method": {"name": "r²SCAN, from the stresses under strains of about 1% with the atoms relaxed, at 0 K", "program": "dft", "known_error": "In our tests of r²SCAN on semiconductors and insulators without moments, the bulk modulus was typically 6% from the measured one (167 crystals), and the shear modulus 4%, mostly too high (57)."}, "notes": ["The constants are the independent ones, in Voigt's notation, with x along a and y in the plane of a and b.", "The first three moduli are a polycrystal's, as Hill's means of Reuss's and Voigt's bounds, and they give the sound speeds and the Debye temperature. The hydrostatic bulk modulus is a single crystal's, in the limit of zero pressure. The minimum conductivity is Cahill's estimate of what vibrations alone would carry in the same solid fully disordered, at high temperature, and isn't the crystal's.", "An elastically stable crystal can still have unstable vibrations.", "The remaining notes are on the crystal's structure and ground state.", "The gap of an oxide of Zn, Cd, In or tetravalent Sn in r²SCAN is often half the real one."], "structure": {"cell": {"a": 6.132, "b": 6.172, "c": 7.45, "alpha": 76.35, "beta": 80.67, "gamma": 82.35}, "sites": [["Cd", "2i", 0.1253, 0.2394, 0.4984], ["Cd", "2i", 0.2292, 0.0644, 0.059], ["Cd", "2i", 0.3678, 0.5565, 0.7944], ["B", "2i", 0.1204, 0.5651, 0.1386], ["B", "2i", 0.4118, 0.832, 0.3728], ["O", "2i", 0.0376, 0.4703, 0.7055], ["O", "2i", 0.1086, 0.756, 0.9967], ["O", "2i", 0.1921, 0.9267, 0.3821], ["O", "2i", 0.2937, 0.4026, 0.1154], ["O", "2i", 0.4775, 0.1733, 0.8036], ["O", "2i", 0.4879, 0.2565, 0.4722]], "relaxed_in": "r²SCAN", "starting_structure": "a calculated one from the Materials Project"}, "values": {"bulk_modulus_GPa": 110, "shear_modulus_GPa": 31.5, "young_modulus_GPa": 86.3, "poisson_ratio": 0.37, "elastically_stable": true, "elastic_constants_GPa": {"C11": 168, "C12": 83.9, "C13": 116, "C22": 125, "C23": 86.1, "C33": 175, "C44": 30.0, "C55": 38.9, "C66": 33.7, "C14": -2.2, "C15": -9.2, "C16": -12.7, "C24": -2.1, "C25": -4.3, "C26": -6.0, "C34": -4.4, "C35": -7.1, "C36": -8.2, "C45": -8.9, "C46": -5.0, "C56": 4.7}, "density_g_per_cm3": 5.61, "hydrostatic_bulk_modulus_GPa": 105, "bulk_modulus_bounds_GPa": [105, 115], "shear_modulus_bounds_GPa": [30.3, 32.7], "universal_anisotropy_index": 0.49, "bulk_over_shear_modulus": 3.51, "young_moduli_along_x_y_z_GPa": [81.5, 74.8, 85.3], "linear_compressibilities_along_x_y_z_per_TPa": [2.33, 5.44, 1.71], "longitudinal_sound_speed_km_per_s": 5.21, "transverse_sound_speed_km_per_s": 2.37, "mean_sound_speed_km_per_s": 2.67, "debye_temperature_K": 345, "minimum_lattice_thermal_conductivity_W_per_m_K": 1.0}, "ground_state": {"method": "r²SCAN", "program": "dft", "energy_above_hull_meV_per_atom": 0, "magnetic_order": "none"}, "run_times": {"this_property": ["r²SCAN relaxation in a fixed cell for the elastic constants, 13 runs (22 atoms, 75 k-points): from 32 s (3 steps) to 95 s (5 steps) on 4 vCPUs, summing to 12 min."]}}